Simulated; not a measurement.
{"formula": "Ca3Fe2O5Cl2", "space_group": "I4/mmm", "property": "effective masses", "method": {"name": "r²SCAN+U+rVV10 without spin–orbit coupling or phonons, as the bare bands' conductivity masses, averaged over each edge's carriers at 300 K", "program": "The DFT code and BoltzTraP2 26.3.1"}, "notes": ["A carrier's mass is the harmonic mean over directions.", "The distance to the next band is the least at one k-point, among the states within 0.1 eV of the edge.", "The moments are held in their order, which a real crystal may have lost at 300 K. Another order, even of nearly the same energy, can halve or double a heavy mass.", "Values are capped at 50 mₑ. A heavier mass is only rough, and the interpolation's noise can make it far too light.", "These masses can depend strongly on the U, and with the same U two codes differed by a quarter in one of our tests. Real carriers in such a crystal may hop as small polarons, which are left out.", "The remaining notes are on the crystal's structure and ground state.", "In our tests on oxides, the gap in r²SCAN with a U missed measured ones by 0.5 eV on average, and was about as often too wide as too narrow.", "r²SCAN+U+rVV10 can choose the wrong magnetic order, or give one to a crystal that really has none."], "caution": "Some of these results are doubtful; see the notes after them.", "values": {"electron_mass_mₑ": 26, "electron_masses_by_direction_mₑ": {"in the ab plane": 18, "along c": "over 50"}, "electron_density_of_states_mass_mₑ": 30, "effective_density_of_conduction_states_at_300_K_per_cm3": 4.1e+21, "distance_to_the_next_conduction_band_of_its_spin_eV": 0.0, "hole_mass_mₑ": 1.1, "hole_masses_by_direction_mₑ": {"in the ab plane": 0.72, "along c": "over 50"}, "hole_density_of_states_mass_mₑ": 4.1, "effective_density_of_valence_states_at_300_K_per_cm3": 2.1e+20, "distance_to_the_next_valence_band_of_its_spin_eV": 0.0}, "structure": {"cell": {"a": 3.859, "c": 22.872}, "sites": [["Ca", "2a", 0, 0, 0], ["Ca", "4e", 0, 0, 0.1554], ["Fe", "4e", 0, 0, 0.4179], ["O", "2b", 0, 0, 0.5], ["O", "8g", 0, 0.5, 0.0932], ["Cl", "4e", 0, 0, 0.2948]], "relaxed_in": "r²SCAN+U+rVV10 (U = 2.5 eV on Fe)", "starting_structure": "a calculated one from the Materials Project"}, "ground_state": {"method": "r²SCAN+U+rVV10", "program": "dft", "energy_above_hull_meV_per_atom": 16, "magnetic_order": "antiferromagnetic"}, "notes_on_the_results": {"notes": ["Electrons: 17.7 mₑ in the ab plane and 500 along c, with a harmonic mean of 26.0. Their density-of-states mass, with all bands and valleys, is 29.9 mₑ. At the edge's own wavevector, the next band of its spin lies 0.04 eV higher. Among the states within 0.1 eV of the edge, that vertical distance falls to zero.", "Holes: 0.72 mₑ in the ab plane and 1000 along c, with a harmonic mean of 1.08. Their density-of-states mass, with all bands and valleys, is 4.11 mₑ. At the edge's own wavevector, the next band of its spin lies 0.02 eV lower. Among the states within 0.1 eV of the edge, that vertical distance falls to zero.", "The magnetic cell is twice as large as the crystal's primitive cell. That folds the bands, so the next band can be the same one, brought from another wavevector."], "on_the_method": {"known_error": "We have no test on magnets or on bands as narrow as its electrons', whose masses depend strongly on the functional and the U, and whose real carriers often hop as small polarons."}}, "run_times": {"this_property": ["r²SCAN+U+rVV10 single point with band energies, 6 runs (24 atoms, 128 k-points, spin-polarised): from 25 s (bands at 2 k-points) to 1.7 min (bands at 320 k-points) on 16 vCPUs (AMD EPYC), summing to 7.5 min.", "BoltzTraP2, band interpolation and Boltzmann transport (24 atoms, 18 bands, 485 irreducible k-points): 7 s on 4 vCPUs (Intel Xeon).", "Together these used 2.0 vCPU-hours."]}}